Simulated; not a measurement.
{"formula": "Cu2In2O5", "space_group": "Pna2_1", "property": "orbital make-up of the electronic states", "method": {"name": "r²SCAN, with Löwdin's projections of the states", "program": "our DFT code", "known_error": "In our tests on 61 crystals, our DFT code and VASP agreed within 0.05 eV on a centre and 1 point on a share nine times in ten, but another choice of orbitals often changes a share by 10 to 60% of itself, and typically moves a centre by 0.1 eV, or by 0.3 for an early metal's d and 0.7 for a metal's p."}, "notes": ["Our DFT code projects the states on free atoms' orbitals, made orthogonal by Löwdin's method, and our own script averages over energy, so counts and shares are approximate.", "A shell's centre is the mean energy of the middle 80% of its filled states, over all its element's atoms, and its marks are the means around their 10% and 90% points. Its count includes its share of the bonds, so a formally empty shell has one too.", "What a shell has below the lowest energy that is counted, as in the 2s bands of N, O and F, is left out, so its count can be short.", "Energies are from the valence-band top, and states are counted down to −12 eV, or −17 for In 5s. A shell may have gaps between its marks, so its centre is a mean and needn't be a level. Weight in a distant band can pull a mark far out, and the centre too.", "The shares of the highest filled and the lowest empty state are means over any states that are degenerate with them. Those within 0.3 eV can differ, since a flatter band nearby can outweigh that state.", "The rest of the states lies in shells that aren't named, such as most elements' outer s, or in no orbital, as between the atoms. At the lowest empty state it is so large that the named shells are a poor description. Most metals' empty p shells aren't projected on, so their neighbours' counts and shares take in part of that weight.", "These states are calculated without spin–orbit coupling, which would split In 5p.", "The remaining notes are on the crystal's structure and ground state.", "r²SCAN can choose the wrong magnetic order, or give one to a crystal that really has none."], "caution": "The crystal's structure or ground state is in some doubt; see the notes after the results.", "structure": {"cell": {"a": 10.576, "b": 3.296, "c": 12.301}, "sites": [["Cu", "4a", 0.0095, 0.1631, 0], ["Cu", "4a", 0.2401, 0.3466, 0.1062], ["In", "4a", 0.0384, 0.2907, 0.718], ["In", "4a", 0.2117, 0.2885, 0.3886], ["O", "4a", 0.071, 0.2115, 0.1503], ["O", "4a", 0.0776, 0.7755, 0.3593], ["O", "4a", 0.1244, 0.1893, 0.5528], ["O", "4a", 0.1723, 0.7911, 0.7467], ["O", "4a", 0.1787, 0.295, 0.9558]], "relaxed_in": "r²SCAN", "starting_structure": "a measured one from the Crystallography Open Database"}, "values": {"filled_shells": {"Cu 3d": {"electrons_per_atom": 9.2, "centre_eV": -2.29, "lower_mark_eV": -4.8, "upper_mark_eV": -0.9}, "In 5s": {"electrons_per_atom": 0.6, "centre_eV": -5.85, "lower_mark_eV": -6.9, "upper_mark_eV": -2.8}, "In 5p": {"electrons_per_atom": 0.7, "centre_eV": -4.32, "lower_mark_eV": -5.9, "upper_mark_eV": -1.8}, "O 2p": {"electrons_per_atom": 5.0, "centre_eV": -3.55, "lower_mark_eV": -5.9, "upper_mark_eV": -1.1}}, "shares_within_0.3_eV_of_the_valence_band_top_percent": {"O 2p": 59, "Cu 3d": 36, "In 5p": 1, "the rest": 3}, "shares_within_0.3_eV_of_the_conduction_band_bottom_percent": {"Cu 3d": 31, "O 2p": 19, "In 5s": 18, "In 5p": 4, "the rest": 28}, "shares_of_the_highest_filled_state_percent": {"O 2p": 63, "Cu 3d": 33, "the rest": 3}, "shares_of_the_lowest_empty_state_percent": {"In 5s": 34, "Cu 3d": 10, "O 2p": 5, "In 5p": 2, "the rest": 49}}, "ground_state": {"method": "r²SCAN", "program": "our DFT code", "energy_above_hull_meV_per_atom": 25, "magnetic_order": "antiferromagnetic"}, "notes_on_the_results": {"notes": ["The remaining notes are on the crystal's structure and ground state.", "Without a U, the gap in r²SCAN of a compound with moments on an open d shell can be several times too narrow."]}, "run_times": {"this_property": ["Our DFT code, r²SCAN single point with density of states (36 atoms, 72 k-points, 510-point k-mesh for the density of states, spin-polarised): 13 min on 16 vCPUs (Intel Xeon)."]}}